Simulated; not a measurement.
{"formula": "Y6Sc2Mg", "space_group": "P4_2/mnm", "property": "relaxed structure and formation energy", "method": {"name": "r²SCAN", "program": "dft", "known_error": "On alloys and other crystals with few anions or none in our tests, it missed measured formation enthalpies by 0.05 eV per atom and volumes by 1.5% on average. Its competing phases and elements may have used any of our builds. Put on one zero, their energies agreed within 0.13 meV per atom in nine of ten, but about one magnetic run in fifty ended in another state."}, "notes": ["A learned potential took the relaxation's first steps, and DFT finished it. No distortion of lower symmetry was looked for, except any that an order of spins or orbitals brings, so the crystal may be unstable against one.", "The hull is built from a list of measured and predicted phases of these elements, in the same method. Most of those were relaxed by a learned potential and then loosely by DFT, which in a few left the potential's cell as it was.", "In our tests the cohesive energies of 22 transition metals missed by 0.4 eV per atom on average, and a compound carries its elements' errors in proportion.", "The states at the Fermi level are averaged over about 0.1 eV.", "A label such as Y1 counts that element's sites, in the structure's order.", "The formation energy is relative to hcp Y (ferromagnetic in r²SCAN, unlike the real metal; the moments lower that metal by about 40 meV per Y atom), hcp Sc (ferromagnetic in r²SCAN, unlike the real metal; the moments lower that metal by about 40 meV per Sc atom) and hcp Mg.", "Our list of phases has no other structure of this formula, so none was compared.", "r²SCAN can give a metal moments that are too large, or that the real one lacks, and can choose the wrong order."], "caution": "Some of these results are doubtful; see the notes after them.", "values": {"formation_energy_eV_per_atom": 0.049, "energy_above_hull_meV_per_atom": 74, "cohesive_energy_eV_per_atom": 3.78, "band_gap_eV": 0.0, "states_at_fermi_level_per_eV_per_atom": 0.97, "unenhanced_sommerfeld_coefficient_mJ_per_K2_per_mol_of_atoms": 2.29, "density_g_per_cm3": 3.92, "volume_Å3_per_atom": 30.45, "magnetic_order": "ferrimagnetic", "kind_of_order_is_decided_in_this_method": false, "net_moment_μB_per_formula_unit": 1.04, "dimensions_of_bonding": 3, "is_polar": false, "nearest_neighbours_Å": {"Y–Mg": 3.25, "Y–Sc": 3.31}, "neighbours": {"Y1": "2 Mg at 3.25 Å, 7 Y (2 at 3.46, 4 at 3.70 and 1 at 3.73 Å) and 4 Sc (2 at 3.51 and 2 at 3.54 Å)", "Y2": "1 Mg at 3.31 Å, 3 Sc (1 at 3.31 and 2 at 3.42 Å) and 8 Y at 3.46 to 3.70 Å", "Sc": "10 Y at 3.31 to 3.54 Å", "Mg": "8 Y (4 at 3.25 and 4 at 3.31 Å) [cube]"}, "shortest_distances_of_other_pairs_Å": {"Sc–Mg": 3.99}, "lowest_mixture_of_other_formulas": [{"formula": "Y", "share_of_atoms": 0.556}, {"formula": "YMg", "space_group": "Pm-3m", "share_of_atoms": 0.222, "formation_energy_eV_per_atom": -0.112, "structure_is_from": "the Materials Project"}, {"formula": "Sc", "share_of_atoms": 0.222}], "energy_above_that_mixture_meV_per_atom": 74}, "structure": {"cell": {"a": 10.144, "c": 5.325}, "sites": [["Y", "4f", 0.37, 0.37, 0], ["Y", "8i", 0.0319, 0.3248, 0], ["Sc", "4g", 0.2931, 0.7069, 0], ["Mg", "2a", 0, 0, 0]], "relaxed_in": "r²SCAN", "before_relaxation": {"source": "a calculated one from the Alexandria database", "space_group": "P4_2/mnm", "cell": {"a": 10.064, "c": 5.292}, "sites": [["Y", "4f", 0.3735, 0.3735, 0], ["Y", "8i", 0.0362, 0.3208, 0], ["Sc", "4g", 0.2921, 0.7079, 0], ["Mg", "2a", 0, 0, 0]]}}, "notes_on_the_results": {"notes": ["The magnetic order is undecided, since the runs disagree on how the lowest states rank.", "In its magnetic order, a distortion strains the crystal by up to 1.9% and shifts atoms by up to 0.02 Å, which is averaged out in the structure that is given."]}, "run_times": {"relaxation_and_ground_state": ["The learned potential PET-MAD, first guess at the structure, which DFT may not use (18 atoms): 13 s on 4 vCPUs (Intel Xeon).", "r²SCAN single point, 3 runs (18 atoms): from 16 s (72 k-points, light settings) to 41 s (64 k-points, spin-polarised, light settings) on 4 vCPUs (Intel Xeon), summing to 88 s.", "r²SCAN single point, 41 runs (spin-polarised): from 26 s (18 atoms, 72 k-points, light settings) to 6.5 min (36 atoms, 36 k-points, light settings) on 16 vCPUs, summing to 88 min.", "r²SCAN relaxation, 4 runs (18 atoms, spin-polarised): from 78 s (72 k-points, 9 steps) to 2.2 min (72 k-points, 8 steps) on 16 vCPUs, summing to 7.5 min.", "r²SCAN single point (18 atoms, 72 k-points, spin-polarised, light settings): 53 s on 16 vCPUs (Intel Xeon).", "r²SCAN single point with band energies (18 atoms, 160 k-points, bands at 103 k-points, spin-polarised): 93 s on 16 vCPUs (Intel Xeon).", "Together these used 26 vCPU-hours."]}}